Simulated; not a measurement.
{"formula": "Y14ScIn", "space_group": "P4/mmm", "property": "surface energy and work function", "of": {"face": "(0 0 1)", "terminations": ["4 Y, with Y2ScIn at 2.44 Å beneath it as cut", "4 Y, with 4 Y at 2.58 Å and Y2ScIn at 5.02 Å beneath it as cut"]}, "method": {"name": "r²SCAN on a slab", "program": "dft", "known_error": "In our r²SCAN tests on four faces of Fe and Ni, work functions were 0.25 to 1.0 eV too low, and Fe's mean surface energy matched measurement; other magnets' are untested."}, "notes": ["The slab was started in the crystal's magnetic order, and no other was tried at the face.", "The surface stress is rough: in our test on one face of a metal, it went from 0.8 to 1.9 N/m with the mesh and the thickness.", "The moments are sizes, for each element's outermost atoms, however deep those lie. Each is within a sphere whose radius is about 0.4 of its atom's shortest bond, so a change in that bond at the face changes the value by that alone.", "The cut breaks 31.5 Y–Y (3.60 to 3.61 Å) bonds per nm², for the two new faces together.", "The slab's two sides differ, so its energy and stress are their means, and any pair of numbers is in the order of the terminations.", "The slab is bare and stoichiometric. A learned potential (PET-OMat) chose its cut and starting positions, from which r²SCAN relaxed it, with its middle held. A reconstruction may have been missed, and no other thickness was tried.", "The remaining notes are on the crystal's structure and ground state.", "r²SCAN can give a metal moments that are too large, or that the real one lacks, and can choose the wrong order."], "caution": "Some of these results are doubtful; see the notes after them.", "values": {"mean_surface_energy_J_per_m2": 0.95, "work_function_eV": [3.13, 3.03], "mean_tensile_surface_stress_averaged_over_directions_N_per_m": 0.4, "outer_atoms_move_out_from_slab_middle_A": [{"Y": -0.13}, {"Y": {"least": -0.22, "greatest": -0.02}}], "moment_within_spheres_of_topmost_atoms_μB": [{"Y": 0.34}, {"Y": 0.0}], "their_moment_within_spheres_in_the_crystal_μB": [{"Y": 0.0}, {"Y": 0.0}]}, "structure": {"cell": {"a": 7.125, "c": 10.036}, "sites": [["Y", "1a", 0, 0, 0], ["Y", "1c", 0.5, 0.5, 0], ["Y", "2e", 0, 0.5, 0.5], ["Y", "2f", 0, 0.5, 0], ["Y", "8r", 0.2493, 0.2493, 0.2571], ["Sc", "1b", 0, 0, 0.5], ["In", "1d", 0.5, 0.5, 0.5]], "relaxed_in": "r²SCAN", "starting_structure": "a calculated one from the Alexandria database", "slab": {"atoms": 32, "thickness_A": 20.1, "surface_cell": {"a": 7.12, "b": 7.12, "gamma": 90.0}}}, "ground_state": {"method": "r²SCAN", "program": "dft", "energy_above_hull_meV_per_atom": 77, "magnetic_order": "antiferromagnetic"}, "notes_on_the_results": {"notes": ["Those differ slightly, which adds to the error of any difference between the runs, and can by itself fail a check.", "The final run leaves forces of up to 0.35 eV/Å, so the slab isn't fully relaxed.", "The final run lies 0.02 J/m² below the end of the relaxation, so it may be in another state of its spins or orbitals, in which the atoms weren't relaxed.", "Another cut of this face gives 0.95 J/m², as the mean of its two sides."]}, "run_times": {"this_property": ["The learned potential PET-OMat, first guess at the structure, which DFT may not use (32 atoms): 10 s on 4 vCPUs (Intel Xeon).", "The learned potential PET-OMat, screening and relaxations of candidate slabs, 3 runs (at most 96 atoms): from 42 s (1 face) to 1.8 min (8 faces) on 16 vCPUs (AMD EPYC), summing to 3.5 min.", "r²SCAN relaxation in a fixed cell, 5 runs (spin-polarised, cell with vacuum): from 12 min (32 atoms, 36 k-points, 5 steps) to 25 min (64 atoms, 12 k-points, 8 steps) on 16 vCPUs (Intel Xeon), summing to 97 min.", "r²SCAN relaxation in a fixed cell (64 atoms, 12 k-points, spin-polarised, cell with vacuum, 6 steps): 15 min on 32 vCPUs (Intel Xeon).", "r²SCAN single point, 6 runs (spin-polarised): from 7.2 min (32 atoms, 240 k-points) to 35 min (64 atoms, 24 k-points, cell with vacuum) on 16 vCPUs (Intel Xeon), summing to 98 min.", "r²SCAN single point, with its SCF unconverged (32 atoms, 64 k-points, spin-polarised, cell with vacuum): 62 min on 16 vCPUs (Intel Xeon).", "r²SCAN single point, with its SCF unconverged (64 atoms, 24 k-points, spin-polarised, cell with vacuum): 1.7 h on 32 vCPUs (Intel Xeon).", "r²SCAN single point, 2 runs (spin-polarised, cell with vacuum): 91 min (32 atoms, 64 k-points) and 2.4 h (64 atoms, 24 k-points) on 32 vCPUs.", "Together these used 256 vCPU-hours.", "These runs were for 5 cuts of its faces together."]}}